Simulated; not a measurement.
{"material": "amorphous Y₀.₈Zr₀.₂O₁.₆ on Si", "family": "amorphous insulators on silicon, germanium and other cubic channels", "design": {"channel": "Si", "host": "Y", "guest": "Zr", "share": 0.2, "nitrogen": 0}, "what": "one cell of amorphous Y₀.₈Zr₀.₂O₁.₆", "formula": "Y32Zr8O64", "method": "Quenched from the melt with the learned potential PET-MAD, which also gave the vibrations, and relaxed with its cell in r²SCAN (our DFT code). The gap with vibrations is from one snapshot, so its difference from the gap at rest is noisy. A gap is at Γ. It passes over one filled level for every 20 anions, and up to as many empty ones that are spread over fewer than ten atoms. The optical permittivity is from r²SCAN in VASP.", "check_against_measurements": {"summary": "This method failed its check, against internal photoemission from one group on 12 channels and photoemission from seven groups on silicon. Between channels, a change in the insulator's conduction edge over the channel's valence edge was 0.68 eV off (root mean square), where 0.5 was allowed and predicting no change gives 0.70. A change of insulator was 0.69 eV off for electrons, against 0.64, and 0.87 for holes, against 0.92. Without silica, both were about twice as far off as predicting no change. Against internal photoemission, the conduction edges of insulators other than silica lay 0.5 eV too low on silicon, on average, and 0.5 eV too high on germanium. Barriers for holes were 0.7 eV too high on average, and Al₂O₃'s and HfO₂'s on silicon 0.9 to 2.3 eV too high. Nine of the alloy channels weren't compared, SiGe among them. The channel's gap, which the barrier for electrons subtracts, is unchecked, as are the density, the permittivity and the bonds.", "properties": {}}, "caveats": ["By our own rule, a cell is partly crystallised if its cations' strongest Bragg peak is over half a perfect crystal's. Glassy ones have 0.15 to 0.4 of it, and some lie between.", "The hybrid's gaps of these glasses can miss those of real films by about 2 eV either way. Silica's is 9.9 eV against a measured 8.9 (Afanas'ev and Stesmans, 2000)."], "quench_ps": 13.8, "partly_crystallised": false, "density_g_cm3": 4.95, "optical_permittivity_zz": 3.827, "gap_ev": {"r2scan": 4.248, "hse06": 5.243, "dielectric_dependent_pbe0": 6.078, "dielectric_dependent_pbe0_with_vibrations": 5.71}, "cations": {"Y": {"anions_around": 6.25, "median_bond_angstrom": 2.282}, "Zr": {"anions_around": 5.875, "median_bond_angstrom": 2.12}}, "largest_force_left_ev_angstrom": 0.058, "structure_from_learned_potential": {"lattice_angstrom": [[11.585, 0.0, 0.0], [0.0, 11.585, 0.0], [0.0, 0.0, 11.585]], "sites_fractional": [["O", 0.1423, 0.2209, 0.1326], ["O", 0.0503, 0.8951, 0.2988], ["O", 0.561, 0.5149, 0.8857], ["O", 0.9321, 0.5089, 0.26], ["O", 0.1398, 0.0773, 0.4209], ["O", 0.6082, 0.9145, 0.5765], ["Zr", 0.6871, 0.7696, 0.0894], ["Zr", 0.4127, 0.5958, 0.7819], ["Y", 0.604, 0.518, 0.5196], ["O", 0.9607, 0.2005, 0.3285], ["Y", 0.2516, 0.1026, 0.7798], ["O", 0.3631, 0.4346, 0.0055], ["O", 0.0199, 0.0349, 0.0573], ["Y", 0.6987, 0.6225, 0.8147], ["Y", 0.6643, 0.8864, 0.7529], ["O", 0.4507, 0.2249, 0.7608], ["Y", 0.1711, 0.6901, 0.6075], ["Zr", 0.2534, 0.5003, 0.3711], ["O", 0.3784, 0.4624, 0.4729], ["O", 0.9375, 0.3184, 0.0812], ["Y", 0.0471, 0.3568, 0.2329], ["Y", 0.8544, 0.9749, 0.9722], ["Y", 0.0936, 0.0698, 0.2355], ["O", 0.9298, 0.2939, 0.6332], ["O", 0.1103, 0.5108, 0.0327], ["O", 0.6075, 0.2933, 0.9556], ["Y", 0.0525, 0.2303, 0.5089], ["O", 0.1051, 0.399, 0.4198], ["O", 0.9825, 0.8275, 0.9298], ["O", 0.5756, 0.6044, 0.1385], ["Y", 0.7607, 0.2416, 0.0727], ["O", 0.3399, 0.6683, 0.9262], ["O", 0.4103, 0.8727, 0.3453], ["O", 0.7908, 0.8974, 0.132], ["Zr", 0.8092, 0.1095, 0.3873], ["O", 0.6796, 0.0675, 0.0011], ["Y", 0.5586, 0.2575, 0.3382], ["O", 0.4244, 0.1106, 0.032], ["O", 0.2703, 0.4937, 0.7351], ["Y", 0.2663, 0.5896, 0.0948], ["O", 0.8448, 0.9435, 0.7773], ["O", 0.516, 0.9815, 0.8195], ["O", 0.0157, 0.3675, 0.869], ["Y", 0.9655, 0.5664, 0.4471], ["Y", 0.5043, 0.7147, 0.2875], ["Y", 0.608, 0.3498, 0.7764], ["Y", 0.424, 0.9947, 0.1865], ["O", 0.9275, 0.0763, 0.5422], ["O", 0.7315, 0.4354, 0.0872], ["O", 0.0644, 0.1119, 0.8088], ["Y", 0.3288, 0.2698, 0.1079], ["O", 0.773, 0.5803, 0.4561], ["Y", 0.141, 0.8868, 0.0136], ["Y", 0.3564, 0.3498, 0.6237], ["O", 0.2444, 0.9611, 0.1739], ["O", 0.5007, 0.3323, 0.1682], ["O", 0.5112, 0.8365, 0.1001], ["O", 0.7723, 0.7416, 0.6789], ["O", 0.2379, 0.4217, 0.219], ["O", 0.333, 0.6362, 0.2726], ["O", 0.7174, 0.1782, 0.2489], ["O", 0.8141, 0.9397, 0.3785], ["Y", 0.2203, 0.8014, 0.3048], ["Y", 0.4229, 0.8376, 0.5467], ["O", 0.6973, 0.7405, 0.286], ["O", 0.3478, 0.7091, 0.6654], ["O", 0.0179, 0.5755, 0.6309], ["Zr", 0.9261, 0.7776, 0.7773], ["O", 0.0471, 0.8217, 0.6685], ["Y", 0.7342, 0.7796, 0.4806], ["Zr", 0.5518, 0.4482, 0.0534], ["O", 0.3946, 0.149, 0.2881], ["Zr", 0.5492, 0.1258, 0.9141], ["O", 0.8716, 0.164, 0.924], ["O", 0.4566, 0.2316, 0.5086], ["O", 0.732, 0.4705, 0.7006], ["O", 0.1512, 0.6339, 0.422], ["Y", 0.9236, 0.5154, 0.0318], ["O", 0.7208, 0.7932, 0.9219], ["O", 0.2226, 0.2385, 0.9183], ["Y", 0.316, 0.1059, 0.4632], ["O", 0.8261, 0.6623, 0.1159], ["Y", 0.5543, 0.1062, 0.6169], ["O", 0.2181, 0.8438, 0.4972], ["O", 0.6781, 0.1638, 0.4793], ["O", 0.4977, 0.4708, 0.6758], ["O", 0.6814, 0.1643, 0.7491], ["O", 0.3817, 0.0122, 0.6078], ["Y", 0.8815, 0.1341, 0.7264], ["Y", 0.741, 0.5396, 0.2585], ["Y", 0.4268, 0.8405, 0.9158], ["Y", 0.1958, 0.4213, 0.8894], ["O", 0.9279, 0.7534, 0.4405], ["Y", 0.9227, 0.4523, 0.7274], ["O", 0.5476, 0.694, 0.4738], ["O", 0.537, 0.7337, 0.7885], ["O", 0.1625, 0.7416, 0.1292], ["O", 0.2699, 0.9372, 0.8866], ["Zr", 0.0407, 0.2054, 0.9664], ["Y", 0.0299, 0.9193, 0.4934], ["O", 0.6163, 0.4339, 0.3588], ["Y", 0.8959, 0.8027, 0.2542], ["O", 0.8853, 0.6037, 0.8567], ["O", 0.2228, 0.2122, 0.6075]]}, "structure_after_r2scan": {"lattice_angstrom": [[11.619, 0.306, 0.116], [0.306, 11.474, 0.122], [0.116, 0.122, 11.582]], "sites_fractional": [["O", 0.1488, 0.2135, 0.1311], ["O", 0.051, 0.8917, 0.3014], ["O", 0.5581, 0.5184, 0.8865], ["O", 0.9372, 0.5197, 0.2527], ["O", 0.1478, 0.0729, 0.4178], ["O", 0.6035, 0.9244, 0.575], ["Zr", 0.6979, 0.7807, 0.1017], ["Zr", 0.4089, 0.6051, 0.7943], ["Y", 0.6187, 0.5243, 0.5333], ["O", 0.9619, 0.2018, 0.3282], ["Y", 0.2588, 0.1037, 0.774], ["O", 0.357, 0.4379, 0.9975], ["O", 0.0295, 0.0293, 0.0514], ["Y", 0.6988, 0.6283, 0.8259], ["Y", 0.6691, 0.8899, 0.7466], ["O", 0.4474, 0.2346, 0.7574], ["Y", 0.1884, 0.661, 0.6005], ["Zr", 0.2368, 0.5023, 0.3657], ["O", 0.3139, 0.5106, 0.5109], ["O", 0.9383, 0.3067, 0.0827], ["Y", 0.0503, 0.355, 0.2262], ["Y", 0.8646, 0.9666, 0.9714], ["Y", 0.0915, 0.0639, 0.2349], ["O", 0.9221, 0.2916, 0.6298], ["O", 0.1041, 0.5035, 0.0386], ["O", 0.6085, 0.2916, 0.9582], ["Y", 0.0494, 0.2263, 0.5064], ["O", 0.0981, 0.3961, 0.411], ["O", 0.998, 0.8212, 0.9201], ["O", 0.5753, 0.604, 0.1345], ["Y", 0.7634, 0.2354, 0.0759], ["O", 0.3356, 0.6885, 0.9415], ["O", 0.414, 0.8587, 0.3449], ["O", 0.829, 0.8775, 0.1372], ["Zr", 0.8068, 0.1217, 0.3981], ["O", 0.6875, 0.0591, 0.0124], ["Y", 0.5537, 0.2745, 0.34], ["O", 0.4324, 0.1082, 0.0361], ["O", 0.2652, 0.5131, 0.7501], ["Y", 0.2581, 0.5862, 0.0939], ["O", 0.8489, 0.9402, 0.7752], ["O", 0.5202, 0.9903, 0.8192], ["O", 0.0101, 0.3696, 0.8719], ["Y", 0.963, 0.56, 0.4469], ["Y", 0.5043, 0.6868, 0.2991], ["Y", 0.6032, 0.3527, 0.7785], ["Y", 0.4269, 0.9888, 0.1942], ["O", 0.9318, 0.0731, 0.5425], ["O", 0.7297, 0.4284, 0.087], ["O", 0.0685, 0.1114, 0.8032], ["Y", 0.332, 0.268, 0.1065], ["O", 0.7776, 0.564, 0.4497], ["Y", 0.1515, 0.8793, 0.0053], ["Y", 0.3475, 0.3639, 0.6314], ["O", 0.2503, 0.9478, 0.1685], ["O", 0.494, 0.3407, 0.1702], ["O", 0.5222, 0.8456, 0.1001], ["O", 0.7748, 0.7387, 0.6784], ["O", 0.2391, 0.414, 0.2162], ["O", 0.3298, 0.6287, 0.2654], ["O", 0.7178, 0.1961, 0.2575], ["O", 0.7939, 0.9574, 0.393], ["Y", 0.2276, 0.8007, 0.3058], ["Y", 0.4204, 0.8407, 0.5488], ["O", 0.6889, 0.733, 0.2834], ["O", 0.3474, 0.7194, 0.6772], ["O", 0.0307, 0.5534, 0.622], ["Zr", 0.9294, 0.7701, 0.7739], ["O", 0.0457, 0.7959, 0.6553], ["Y", 0.7326, 0.7905, 0.464], ["Zr", 0.5523, 0.4527, 0.0546], ["O", 0.4024, 0.1514, 0.2895], ["Zr", 0.5604, 0.1235, 0.9202], ["O", 0.874, 0.1596, 0.9229], ["O", 0.4456, 0.2557, 0.5045], ["O", 0.7293, 0.4732, 0.7086], ["O", 0.131, 0.6388, 0.3938], ["Y", 0.9195, 0.4993, 0.0203], ["O", 0.7217, 0.8007, 0.9258], ["O", 0.2215, 0.2354, 0.9135], ["Y", 0.3143, 0.126, 0.4619], ["O", 0.8193, 0.6472, 0.1037], ["Y", 0.5484, 0.1163, 0.6194], ["O", 0.2224, 0.8247, 0.4944], ["O", 0.673, 0.189, 0.4891], ["O", 0.4912, 0.4775, 0.6764], ["O", 0.6788, 0.1602, 0.7531], ["O", 0.3763, 0.0234, 0.6056], ["Y", 0.8822, 0.1308, 0.727], ["Y", 0.7421, 0.5364, 0.2551], ["Y", 0.4388, 0.8499, 0.9237], ["Y", 0.1902, 0.4194, 0.8917], ["O", 0.9186, 0.7491, 0.4222], ["Y", 0.9217, 0.4492, 0.7229], ["O", 0.5524, 0.6972, 0.4856], ["O", 0.5381, 0.739, 0.7928], ["O", 0.133, 0.7352, 0.1394], ["O", 0.2783, 0.9456, 0.8863], ["Zr", 0.0441, 0.1968, 0.9632], ["Y", 0.0262, 0.9049, 0.4895], ["O", 0.5864, 0.4667, 0.3605], ["Y", 0.9526, 0.7524, 0.2261], ["O", 0.8892, 0.601, 0.8513], ["O", 0.2177, 0.2274, 0.6045]]}, "run_times": ["r²SCAN and HSE06 on the channel's crystal in our DFT code (8 atoms): 26 s on 16 vCPUs (Intel Xeon).", "melt, quench and vibrations of the glass with PET-MAD, 6 runs (104 atoms): 812 to 2,100 s each on 4 vCPUs (AMD EPYC, Intel Xeon).", "r²SCAN relaxation of the glass in our DFT code, 6 runs (104 atoms): 89 to 534 s each on 16 vCPUs (AMD EPYC).", "levels of the glass in our DFT code, once with HSE06 and twice with dielectric-dependent PBE0, 6 runs (104 atoms): 220 to 393 s each on 16 vCPUs (AMD EPYC).", "melt and quench of the insulator on the channel with PET-MAD, 10 runs (208 atoms): 430 to 1,037 s each on 16 vCPUs (AMD EPYC, Intel Xeon).", "r²SCAN relaxation of the stack in our DFT code, 10 runs (208 atoms): 125 to 345 s each on 16 vCPUs (Intel Xeon)."]}